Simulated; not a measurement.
{"formula": "Mg2AuAlSe4", "space_group": "I-42m", "property": "relaxed structure and formation energy", "method": {"name": "r²SCAN+rVV10", "program": "dft", "known_error": "On compounds with a large volume per atom in our tests, it missed measured formation enthalpies by 0.06 eV per atom and volumes by 1.7% on average. Its competing phases and elements may have used any of our builds. Put on one zero, their energies agreed within 0.13 meV per atom in nine of ten, but about one magnetic run in fifty ended in another state."}, "notes": ["A learned potential took the relaxation's first steps, and DFT finished it. No distortion of lower symmetry was looked for, except any that an order of spins or orbitals brings, so the crystal may be unstable against one.", "The values with spin–orbit coupling rest on a further run, with no atom moved. All the others leave it out.", "The hull is built from a list of measured and predicted phases of these elements, in the same method. Most of those were relaxed by a learned potential and then loosely by DFT, which in a few left the potential's cell as it was.", "In our tests the cohesive energies of 22 transition metals missed by 0.4 eV per atom on average, and a compound carries its elements' errors in proportion.", "The formation energy is relative to hcp Mg, fcc Au, fcc Al and trigonal Se.", "Our list of phases has no other structure of this formula, so none was compared.", "The gap in r²SCAN+rVV10 is typically 20 to 30% too narrow, by our tests."], "structure": {"cell": {"a": 5.92, "c": 11.374}, "sites": [["Mg", "4d", 0, 0.5, 0.25], ["Au", "2a", 0, 0, 0], ["Al", "2b", 0, 0, 0.5], ["Se", "8i", 0.2324, 0.2324, 0.3783]], "relaxed_in": "r²SCAN+rVV10", "before_relaxation": {"source": "a calculated one from the Alexandria database", "space_group": "I-42m", "cell": {"a": 6.006, "c": 11.494}, "sites": [["Mg", "4d", 0, 0.5, 0.25], ["Au", "2a", 0, 0, 0], ["Al", "2b", 0, 0, 0.5], ["Se", "8i", 0.2322, 0.2322, 0.3785]]}}, "values": {"formation_energy_eV_per_atom": -0.993, "energy_above_hull_meV_per_atom": 74, "cohesive_energy_eV_per_atom": 3.74, "band_gap_eV": 1.68, "gap_is_direct": false, "least_direct_gap_eV": 1.76, "density_g_per_cm3": 4.9, "volume_Å3_per_atom": 24.92, "magnetic_order": "none", "formation_energy_with_spin_orbit_eV_per_atom": -0.985, "band_gap_with_spin_orbit_eV": 1.61, "least_direct_gap_with_spin_orbit_eV": 1.69, "dimensions_of_bonding": 3, "is_polar": false, "nearest_neighbours_Å": {"Al–Se": 2.39, "Mg–Se": 2.56, "Au–Se": 2.63}, "neighbours": {"Mg": "4 Se at 2.56 Å [MgSe₄ tetrahedron]", "Au": "4 Se at 2.63 Å [AuSe₄ tetrahedron, angles 106 to 117°]", "Al": "4 Se at 2.39 Å [AlSe₄ tetrahedron]", "Se": "1 Al at 2.39 Å, 2 Mg at 2.56 Å and 1 Au at 2.63 Å"}, "lowest_mixture_of_other_formulas": [{"formula": "MgAl2Se4", "space_group": "I-4", "share_of_atoms": 0.438, "formation_energy_eV_per_atom": -1.151, "structure_is_by_analogy": true}, {"formula": "MgSe", "space_group": "Fm-3m", "share_of_atoms": 0.375, "formation_energy_eV_per_atom": -1.473, "structure_is_from": "the Materials Project"}, {"formula": "AuSe", "space_group": "C2/m", "share_of_atoms": 0.125, "formation_energy_eV_per_atom": -0.088, "structure_is_from": "the Materials Project"}, {"formula": "Au", "share_of_atoms": 0.062}], "energy_above_that_mixture_meV_per_atom": 74}, "notes_on_the_results": {"notes": ["Through its 4 Se, Mg shares corners with 4 Mg (Mg–Se–Mg 110°), 4 Au and 4 Al. Through its 4 Se, Au shares corners with 8 Mg and 4 Al. Through its 4 Se, Al shares corners with 8 Mg and 4 Au.", "No moments survive from a start with parallel spins.", "The band gap is indirect, from a point near k = (0.6, 0, 0) to Γ. The least direct gap lies at Γ. Here k is in the reciprocal axes of the conventional cell."]}, "run_times": {"relaxation_and_ground_state": ["The learned potential PET-MAD, first guess at the structure, which DFT may not use (8 atoms): 15 s on 4 vCPUs (AMD EPYC).", "r²SCAN+rVV10 single point, 3 runs (8 atoms): from 6 s (32 k-points) to 15 s (200 k-points) on 4 vCPUs (AMD EPYC), summing to 36 s.", "r²SCAN+rVV10 relaxation (8 atoms, 75 k-points, 5 steps): 14 s on 4 vCPUs (AMD EPYC).", "r²SCAN+rVV10 single point with band energies, 2 runs (8 atoms, 75 k-points): 11 s (bands at 10 k-points) and 19 s (bands at 50 k-points) on 4 vCPUs (AMD EPYC).", "r²SCAN+rVV10+SOC single point with band energies (8 atoms, 32 k-points, bands at 9 k-points): 20 s on 4 vCPUs (AMD EPYC).", "Together these used 7.7 vCPU-minutes."]}}